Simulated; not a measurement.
{"material": "Ru(0001) on Mo₂N(100) (anti-anatase structure)", "family": "metal films on ceramics with which they would react", "design": {"metal": "Ru(0001)", "substrate": "Mo2N(100)"}, "interface": "Ru(0001) on Mo₂N(100) (anti-anatase structure)", "metal_structure": "hcp", "model": "A clean film on a clean face, at 0 K. It is strained to a common cell with at least six of its atoms to a layer, and never to a smaller one or a multiple of that, even where the two lattices match, so it usually meets the face at many different sites. The work of adhesion is the work to part them, or twice the metal's surface energy if that is less. The contact angle follows from it by the Young–Dupré equation.", "method": "r²SCAN+rVV10 with PAW at 450 eV, in the DFT code. The learned potential PET-MAD searched for the face's reconstruction and the film's placing, and DFT relaxed the lowest that it found, with the ceramic's lower half held and the film's outer layers rigid. There is no dipole correction. Each material's crystal and surface energy, and an insulator's band edges, were calculated once beforehand, and aren't among this design's timed runs.", "check_against_measurements": {"summary": "This method failed its check. On 45 pairs that would react, changes in the work of adhesion were 1.3 J/m² from those of liquid drops, mostly read at second hand, where 0.45 was allowed and predicting none gives 0.94. Under half of the large changes had the right sign. The drops' works were divided by 0.78, for temperature. A real drop lies on the products of its reaction, while this film lies on the unreacted crystal. The angle was not scored, and the height and any barrier are unchecked.", "properties": {}}, "work_of_adhesion_J_per_m2": 4.34, "work_to_part_J_per_m2": 4.34, "work_to_part_before_sides_relax_J_per_m2": 5.07, "work_to_part_by_PET_MAD_J_per_m2": 3.51, "given_back_as_sides_relax_J_per_m2": {"film": 0.31, "ceramic": 0.43}, "contact_angle_degrees": 70, "metal_surface_energy_J_per_m2": 3.24, "ceramic_surface_energy_mean_of_both_faces_J_per_m2": 2.39, "first_layer_above_highest_ceramic_atom_angstrom": 2.18, "first_layer_to_nearest_ceramic_atom": {"Ru–Mo": {"least_angstrom": 2.41, "mean_angstrom": 2.63, "film_atoms": 21, "film_atoms_near_the_least": 19, "near_means_within_angstrom": 0.35}, "Ru–N": {"least_angstrom": 2.17, "mean_angstrom": 2.95, "film_atoms": 21, "film_atoms_near_the_least": 5, "near_means_within_angstrom": 0.35}}, "in_the_top_angstrom_of_a_cell_of_the_bare_face": "2 N and 4 Mo", "area_angstrom2": 134.3, "film_principal_strains": [0.0505, -0.0327], "angle_as_laid_between_film_shortest_in_plane_bond_and_face_shortest_repeat_degrees": 0.0, "k_mesh": [3, 2, 1], "crystals": ["Mo₂N is indexed in I41/amd, with a = 4.248 Å, c = 7.903 Å, as DFT relaxed it. It started from the Crystallography Open Database's entry 1541975, which PET-MAD relaxed first."], "structure_relaxed_by_PET_MAD": {"cell_angstrom": [[-8.495, 0.0, 0.0], [-4.248, -15.807, 0.0], [0.0, 0.0, 26.178]], "elements": ["Mo", "Mo", "Mo", "Mo", "Mo", "Mo", "Mo", "Mo", "Mo", "Mo", "Mo", "Mo", "Mo", "Mo", "Mo", "Mo", "N", "N", "N", "N", "N", "N", "N", "N", "Mo", "Mo", "Mo", "Mo", "Mo", "Mo", "Mo", "Mo", "Mo", "Mo", "Mo", "Mo", "Mo", "Mo", "Mo", "Mo", "N", "N", "N", "N", "N", "N", "N", "N", "Mo", "Mo", "Mo", "Mo", "Mo", "Mo", "Mo", "Mo", "Mo", "Mo", "Mo", "Mo", "Mo", "Mo", "Mo", "Mo", "N", "N", "N", "N", "N", "N", "N", "N", "Mo", "Mo", "Mo", "Mo", "Mo", "Mo", "Mo", "Mo", "Mo", "Mo", "Mo", "Mo", "Mo", "Mo", "Mo", "Mo", "N", "N", "N", "N", "N", "N", "N", "N", "Ru", "Ru", "Ru", "Ru", "Ru", "Ru", "Ru", "Ru", "Ru", "Ru", "Ru", "Ru", "Ru", "Ru", "Ru", "Ru", "Ru", "Ru", "Ru", "Ru", "Ru", "Ru", "Ru", "Ru", "Ru", "Ru", "Ru", "Ru", "Ru", "Ru", "Ru", "Ru", "Ru", "Ru", "Ru", "Ru", "Ru", "Ru", "Ru", "Ru", "Ru", "Ru", "Ru", "Ru", "Ru", "Ru", "Ru", "Ru", "Ru", "Ru", "Ru", "Ru", "Ru", "Ru", "Ru", "Ru", "Ru", "Ru", "Ru", "Ru", "Ru", "Ru", "Ru", "Ru", "Ru", "Ru", "Ru", "Ru", "Ru", "Ru", "Ru", "Ru", "Ru", "Ru", "Ru", "Ru", "Ru", "Ru", "Ru", "Ru", "Ru", "Ru", "Ru", "Ru"], "positions_angstrom": [[-10.618, -15.792, 5.732], [-6.37, -15.792, 5.732], [-6.37, -7.889, 5.732], [-2.122, -7.889, 5.732], [-6.371, -3.764, 5.71], [-2.123, -3.764, 5.71], [-6.371, -11.667, 5.71], [-10.619, -11.667, 5.71], [-8.495, -5.934, 5.732], [-4.248, -5.934, 5.732], [-8.495, -13.838, 5.732], [-4.248, -13.838, 5.732], [-8.494, -2.157, 5.711], [-4.247, -2.157, 5.711], [-8.494, -10.06, 5.711], [-4.247, -10.06, 5.711], [-6.372, -5.799, 5.5], [-2.124, -5.799, 5.5], [-6.372, -13.702, 5.5], [-10.62, -13.702, 5.5], [-8.495, -8.026, 5.5], [-4.247, -8.026, 5.5], [-4.247, -0.123, 5.5], [-8.495, -0.123, 5.5], [-8.496, -4.062, 7.729], [-4.248, -4.062, 7.729], [-8.496, -11.965, 7.729], [-4.248, -11.965, 7.729], [-8.496, -7.793, 7.729], [-4.248, -7.793, 7.729], [-8.496, -15.696, 7.729], [-4.248, -15.696, 7.729], [-6.372, -1.866, 7.729], [-2.124, -1.866, 7.729], [-6.372, -9.769, 7.729], [-10.619, -9.769, 7.729], [-6.372, -6.038, 7.729], [-2.124, -6.038, 7.729], [-6.372, -13.941, 7.729], [-10.619, -13.941, 7.729], [-8.496, -1.976, 7.729], [-4.248, -1.976, 7.729], [-8.496, -9.879, 7.729], [-4.248, -9.879, 7.729], [-6.372, -3.952, 7.729], [-2.124, -3.952, 7.729], [-6.372, -11.855, 7.729], [-10.619, -11.855, 7.729], [-6.381, -0.153, 9.874], [-2.148, -0.171, 9.88], [-6.352, -8.037, 9.892], [-10.597, -8.123, 9.903], [-6.376, -3.806, 9.914], [-2.131, -3.908, 9.895], [-6.361, -11.751, 9.927], [-10.602, -11.758, 9.896], [-8.48, -5.763, 9.886], [-4.241, -5.728, 9.897], [-8.514, -13.661, 9.885], [-4.248, -13.659, 9.883], [-8.522, -2.072, 9.939], [-4.244, -2.067, 9.884], [-8.474, -9.968, 9.928], [-4.251, -9.93, 9.918], [-6.36, -5.935, 9.856], [-2.121, -6.015, 9.871], [-6.383, -13.872, 9.872], [-10.635, -13.87, 9.878], [-8.48, -7.861, 9.867], [-4.225, -7.828, 9.874], [-4.264, 0.049, 9.863], [-0.026, 0.042, 9.845], [-8.506, -4.111, 11.937], [-4.217, -3.933, 11.939], [-8.546, -11.983, 11.951], [-4.242, -11.958, 11.966], [-8.34, -7.769, 12.04], [-4.319, -7.751, 12.042], [-8.387, -15.598, 12.044], [-4.378, -15.764, 11.971], [-6.379, -1.68, 12.03], [-2.184, -1.979, 11.944], [-6.32, -9.803, 11.928], [-10.57, -9.93, 11.936], [-6.328, -5.827, 12.008], [-2.086, -6.218, 12.018], [-6.334, -13.969, 12.014], [-10.8, -14.122, 12.115], [-8.558, -2.034, 12.111], [-4.287, -1.867, 11.925], [-8.432, -9.845, 12.078], [-4.202, -9.832, 12.09], [-6.396, -3.767, 11.931], [-2.133, -4.128, 12.066], [-6.392, -11.881, 12.092], [-10.647, -12.031, 11.92], [-11.733, -16.051, 14.299], [-13.207, -18.235, 14.247], [-14.656, -20.492, 14.155], [-9.149, -7.004, 14.277], [-10.443, -9.282, 14.418], [-11.759, -11.567, 14.442], [-13.056, -13.806, 14.03], [-14.765, -15.961, 13.993], [-16.116, -18.296, 14.376], [-17.535, -20.648, 14.328], [-11.782, -7.022, 14.275], [-13.163, -9.34, 14.195], [-14.719, -11.618, 14.216], [-16.267, -13.797, 14.222], [-17.583, -16.105, 14.394], [-18.926, -18.398, 14.468], [-11.872, -20.632, 14.342], [-14.715, -7.136, 14.194], [-16.263, -9.318, 14.218], [-9.092, -11.565, 14.492], [-10.372, -13.797, 14.477], [-11.888, -14.525, 16.421], [-13.28, -16.748, 16.364], [-14.662, -19.016, 16.378], [-13.302, -21.287, 16.393], [-10.448, -7.732, 16.459], [-11.882, -9.991, 16.437], [-13.307, -12.281, 16.36], [-14.679, -14.516, 16.324], [-16.072, -16.763, 16.411], [-17.489, -19.067, 16.45], [-16.07, -21.284, 16.39], [-13.271, -7.753, 16.386], [-14.691, -9.99, 16.306], [-16.06, -12.269, 16.402], [-17.47, -14.541, 16.464], [-10.46, -16.796, 16.477], [-11.912, -19.048, 16.426], [-18.94, -21.337, 16.399], [-16.121, -7.756, 16.381], [-9.013, -9.982, 16.467], [-10.451, -12.262, 16.517], [-11.855, -16.068, 18.55], [-13.271, -18.326, 18.55], [-14.687, -20.584, 18.55], [-9.023, -7.036, 18.55], [-10.439, -9.294, 18.55], [-11.855, -11.552, 18.55], [-13.271, -13.81, 18.55], [-14.687, -16.068, 18.55], [-16.103, -18.326, 18.55], [-17.519, -20.584, 18.55], [-11.855, -7.036, 18.55], [-13.271, -9.294, 18.55], [-14.687, -11.552, 18.55], [-16.103, -13.81, 18.55], [-17.519, -16.068, 18.55], [-18.935, -18.326, 18.55], [-11.855, -20.584, 18.55], [-14.687, -7.036, 18.55], [-16.103, -9.294, 18.55], [-9.023, -11.552, 18.55], [-10.439, -13.81, 18.55], [-11.855, -14.563, 20.678], [-13.271, -16.821, 20.678], [-14.687, -19.079, 20.678], [-13.271, -21.337, 20.678], [-10.439, -7.788, 20.678], [-11.855, -10.046, 20.678], [-13.271, -12.305, 20.678], [-14.687, -14.563, 20.678], [-16.103, -16.821, 20.678], [-17.519, -19.079, 20.678], [-16.103, -21.337, 20.678], [-13.271, -7.788, 20.678], [-14.687, -10.046, 20.678], [-16.103, -12.305, 20.678], [-17.519, -14.563, 20.678], [-10.439, -16.821, 20.678], [-11.855, -19.079, 20.678], [-18.935, -21.337, 20.678], [-16.103, -7.788, 20.678], [-9.023, -10.046, 20.678], [-10.439, -12.305, 20.678]]}, "structure_relaxed_by_DFT": {"cell_angstrom": [[-8.495, 0.0, 0.0], [-4.248, -15.807, 0.0], [0.0, 0.0, 26.178]], "elements": ["Mo", "Mo", "Mo", "Mo", "Mo", "Mo", "Mo", "Mo", "Mo", "Mo", "Mo", "Mo", "Mo", "Mo", "Mo", "Mo", "N", "N", "N", "N", "N", "N", "N", "N", "Mo", "Mo", "Mo", "Mo", "Mo", "Mo", "Mo", "Mo", "Mo", "Mo", "Mo", "Mo", "Mo", "Mo", "Mo", "Mo", "N", "N", "N", "N", "N", "N", "N", "N", "Mo", "Mo", "Mo", "Mo", "Mo", "Mo", "Mo", "Mo", "Mo", "Mo", "Mo", "Mo", "Mo", "Mo", "Mo", "Mo", "N", "N", "N", "N", "N", "N", "N", "N", "Mo", "Mo", "Mo", "Mo", "Mo", "Mo", "Mo", "Mo", "Mo", "Mo", "Mo", "Mo", "Mo", "Mo", "Mo", "Mo", "N", "N", "N", "N", "N", "N", "N", "N", "Ru", "Ru", "Ru", "Ru", "Ru", "Ru", "Ru", "Ru", "Ru", "Ru", "Ru", "Ru", "Ru", "Ru", "Ru", "Ru", "Ru", "Ru", "Ru", "Ru", "Ru", "Ru", "Ru", "Ru", "Ru", "Ru", "Ru", "Ru", "Ru", "Ru", "Ru", "Ru", "Ru", "Ru", "Ru", "Ru", "Ru", "Ru", "Ru", "Ru", "Ru", "Ru", "Ru", "Ru", "Ru", "Ru", "Ru", "Ru", "Ru", "Ru", "Ru", "Ru", "Ru", "Ru", "Ru", "Ru", "Ru", "Ru", "Ru", "Ru", "Ru", "Ru", "Ru", "Ru", "Ru", "Ru", "Ru", "Ru", "Ru", "Ru", "Ru", "Ru", "Ru", "Ru", "Ru", "Ru", "Ru", "Ru", "Ru", "Ru", "Ru", "Ru", "Ru", "Ru"], "positions_angstrom": [[-10.618, -15.792, 5.732], [-6.37, -15.792, 5.732], [-6.37, -7.889, 5.732], [-2.122, -7.889, 5.732], [-6.371, -3.764, 5.71], [-2.123, -3.764, 5.71], [-6.371, -11.667, 5.71], [-10.619, -11.667, 5.71], [-8.495, -5.934, 5.732], [-4.248, -5.934, 5.732], [-8.495, -13.838, 5.732], [-4.248, -13.838, 5.732], [-8.494, -2.157, 5.711], [-4.247, -2.157, 5.711], [-8.494, -10.06, 5.711], [-4.247, -10.06, 5.711], [-6.372, -5.799, 5.5], [-2.124, -5.799, 5.5], [-6.372, -13.702, 5.5], [-10.62, -13.702, 5.5], [-8.495, -8.026, 5.5], [-4.247, -8.026, 5.5], [-4.247, -0.123, 5.5], [-8.495, -0.123, 5.5], [-8.496, -4.062, 7.729], [-4.248, -4.062, 7.729], [-8.496, -11.965, 7.729], [-4.248, -11.965, 7.729], [-8.496, -7.793, 7.729], [-4.248, -7.793, 7.729], [-8.496, -15.696, 7.729], [-4.248, -15.696, 7.729], [-6.372, -1.866, 7.729], [-2.124, -1.866, 7.729], [-6.372, -9.769, 7.729], [-10.619, -9.769, 7.729], [-6.372, -6.038, 7.729], [-2.124, -6.038, 7.729], [-6.372, -13.941, 7.729], [-10.619, -13.941, 7.729], [-8.496, -1.976, 7.729], [-4.248, -1.976, 7.729], [-8.496, -9.879, 7.729], [-4.248, -9.879, 7.729], [-6.372, -3.952, 7.729], [-2.124, -3.952, 7.729], [-6.372, -11.855, 7.729], [-10.619, -11.855, 7.729], [-6.376, -0.137, 9.859], [-2.134, -0.168, 9.87], [-6.364, -8.034, 9.903], [-10.609, -8.127, 9.899], [-6.382, -3.798, 9.904], [-2.121, -3.911, 9.871], [-6.368, -11.752, 9.908], [-10.616, -11.737, 9.874], [-8.478, -5.767, 9.892], [-4.25, -5.732, 9.888], [-8.511, -13.69, 9.865], [-4.241, -13.675, 9.866], [-8.51, -2.082, 9.916], [-4.238, -2.085, 9.879], [-8.468, -9.976, 9.91], [-4.256, -9.939, 9.889], [-6.36, -5.92, 9.872], [-2.121, -6.003, 9.891], [-6.368, -13.858, 9.876], [-10.624, -13.838, 9.85], [-8.492, -7.88, 9.881], [-4.231, -7.848, 9.899], [-4.256, 0.016, 9.852], [-0.025, 0.022, 9.857], [-8.5, -4.076, 11.974], [-4.22, -3.942, 11.97], [-8.514, -11.984, 11.957], [-4.229, -11.924, 11.958], [-8.416, -7.815, 12.017], [-4.306, -7.735, 12.038], [-8.376, -15.617, 11.997], [-4.38, -15.734, 11.97], [-6.365, -1.676, 12.056], [-2.159, -1.998, 11.962], [-6.339, -9.789, 11.981], [-10.617, -10.0, 11.984], [-6.341, -5.859, 12.008], [-2.097, -6.187, 12.03], [-6.337, -13.935, 12.0], [-10.748, -14.135, 12.072], [-8.542, -2.02, 12.08], [-4.281, -1.877, 11.902], [-8.462, -9.871, 12.039], [-4.232, -9.786, 12.093], [-6.377, -3.772, 11.898], [-2.121, -4.142, 12.074], [-6.345, -11.834, 12.056], [-10.6, -12.083, 11.851], [-11.738, -16.006, 14.297], [-13.227, -18.192, 14.226], [-14.685, -20.47, 14.181], [-9.16, -6.952, 14.238], [-10.436, -9.222, 14.379], [-11.766, -11.535, 14.409], [-13.083, -13.783, 14.044], [-14.794, -15.96, 13.992], [-16.126, -18.254, 14.353], [-17.565, -20.595, 14.33], [-11.781, -6.967, 14.246], [-13.195, -9.312, 14.193], [-14.732, -11.592, 14.212], [-16.274, -13.77, 14.228], [-17.595, -16.048, 14.35], [-18.934, -18.349, 14.446], [-11.863, -20.582, 14.327], [-14.716, -7.082, 14.187], [-16.239, -9.284, 14.224], [-9.104, -11.52, 14.448], [-10.392, -13.75, 14.43], [-11.88, -14.494, 16.406], [-13.291, -16.719, 16.37], [-14.695, -18.976, 16.379], [-13.287, -21.25, 16.398], [-10.457, -7.691, 16.454], [-11.874, -9.957, 16.406], [-13.289, -12.247, 16.367], [-14.696, -14.488, 16.346], [-16.099, -16.733, 16.397], [-17.512, -19.032, 16.445], [-16.106, -21.258, 16.396], [-13.273, -7.729, 16.384], [-14.706, -9.972, 16.318], [-16.1, -12.238, 16.387], [-17.512, -14.507, 16.445], [-10.465, -16.773, 16.458], [-11.901, -19.018, 16.42], [-18.952, -21.311, 16.408], [-16.137, -7.724, 16.374], [-9.039, -9.948, 16.445], [-10.454, -12.226, 16.5], [-11.868, -16.028, 18.501], [-13.284, -18.286, 18.501], [-14.7, -20.544, 18.501], [-9.036, -6.996, 18.501], [-10.452, -9.254, 18.501], [-11.868, -11.512, 18.501], [-13.284, -13.77, 18.501], [-14.7, -16.028, 18.501], [-16.115, -18.286, 18.501], [-17.531, -20.544, 18.501], [-11.868, -6.996, 18.501], [-13.284, -9.254, 18.501], [-14.7, -11.512, 18.501], [-16.115, -13.77, 18.501], [-17.531, -16.028, 18.501], [-18.947, -18.286, 18.501], [-11.868, -20.544, 18.501], [-14.7, -6.996, 18.501], [-16.115, -9.254, 18.501], [-9.036, -11.512, 18.501], [-10.452, -13.77, 18.501], [-11.868, -14.523, 20.629], [-13.284, -16.781, 20.629], [-14.7, -19.039, 20.629], [-13.284, -21.297, 20.629], [-10.452, -7.748, 20.629], [-11.868, -10.006, 20.629], [-13.284, -12.265, 20.629], [-14.7, -14.523, 20.629], [-16.115, -16.781, 20.629], [-17.531, -19.039, 20.629], [-16.115, -21.297, 20.629], [-13.284, -7.748, 20.629], [-14.7, -10.006, 20.629], [-16.115, -12.265, 20.629], [-17.531, -14.523, 20.629], [-10.452, -16.781, 20.629], [-11.868, -19.039, 20.629], [-18.947, -21.297, 20.629], [-16.115, -7.748, 20.629], [-9.036, -10.006, 20.629], [-10.452, -12.265, 20.629]]}, "notes_on_the_results": {"warnings": ["By PET-MAD's energies of known phases, these two would react, by 0.05 eV an atom. This is their contact before any new phase has grown."]}, "run_times": ["search of a film's placings with PET-MAD (180 atoms): 121 s on 16 vCPUs (AMD EPYC).", "r²SCAN+rVV10 relaxation of a slab, 5 runs (84 to 180 atoms): 88 to 1,305 s each on 16 vCPUs (AMD EPYC, Intel Xeon)."]}